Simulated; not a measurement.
{"property": "migration barrier of a dopant or an impurity", "host": "YF3", "host_structure": "orthorhombic", "guest": "C", "defect": "interstitial C", "charge": 4, "unpaired_electrons": 0, "choice_of_charge": "A rough first look in r²SCAN tried the charges +4, +2, 0 and −2. This one was taken as the lowest of those over part of the gap. It needn't be the stable one at a given Fermi level.", "definition": "The highest point of the lowest path that was found on which the guest can travel without end in at least one direction, counted from the defect's lowest form (a form is a relaxed local minimum), at a fixed charge and spin. As for diffusion in equilibrium, the path needn't pass through that form, though a guest that starts there has to get out of it first. The guest may take a host atom's site while that atom stays beside it (within 3.3 Å for the lowest form, unless the path has a lower one, and about 4.6 Å on the way, or 0.3 Å more in the larger cell). It leaves out the energy to form the defect, and any trapping at others.", "method": "Plane-wave PAW DFT in our DFT code, on the host's r²SCAN lattice, with the supercell fixed and all atoms free. Forms were relaxed from many starts and joined by climbing-image elastic bands, in r²SCAN at 420 eV, in 64 sites with one mean-value k-point. The search then went on from its low forms and hops in 256 sites with the Γ point. In all it took 112 relaxations and 73 bands in r²SCAN. r²SCAN's barrier is from single points on the deciding structures, at 520 eV with one mean-value k-point. HSE06's adds to each of those the change from r²SCAN to HSE06 in the 64-site cell, where both relaxed the forms and the bands. HSE06 had no search of its own. The barrier has no spin polarisation. Single points at 420 eV, with the searches' k-points, then tested the lowest form and the highest saddle against r²SCAN's triplet and, if that lay under 2.5 eV above, against a start with opposite spins. Warnings about magnetism can come from those. A charged cell has a uniform background, and no correction, which would nearly cancel in a barrier. There is no zero-point, thermal, spin–orbit or added dispersion term.", "known_errors": "Against measured barriers of interstitials, r²SCAN missed 13 in covalent semiconductors, mostly silicon, by 0.11 eV on average (at worst 0.75 too low); 5 of H, Li and He in TiO₂, SnO₂ and In₂O₃ by 0.42 eV on average (at worst 1.15 too low); and 10 loosely measured ones, most in nitrides, by 0.43 eV on average (at worst 1.15 too low). HSE06 did about as well. None was of a halogen or in HfO₂, ZrO₂ or Al₂O₃, and a measured barrier can include trapping or be along a harder direction. The search can miss a lower form or path. A second one, with other random starts and twice the effort, moved 3 of 97 barriers by over 0.1 eV. VASP, on the same structures, came within 0.02 eV of 18 r²SCAN barriers of closed-shell defects in hosts with a gap, on average, and 0.11 at worst.", "migration_barrier_eV": {"r2SCAN": 1.97, "HSE06": 2.12}, "r2SCAN_barrier_is_for_travel": "along [0 1 0]", "directions": {"about": "These are r²SCAN's as relaxed, and those by extent count from form A. Directions and planes are in the conventional cell, and stand for their equivalents, which together may span more dimensions than one path does. All but the lowest had a lighter search, and so are upper bounds.", "r2SCAN_barriers_by_extent_of_travel_eV": {"along [0 1 0]": 1.97, "in all three dimensions": 2.41}}, "path": {"about": "Structures and energies here are r²SCAN's as relaxed, before the final single points, and energies count from form A. A letter stands for all of a form's copies by symmetry, and a hop may be taken either way. Up to five of the lowest forms are listed, with those on the path. Other atoms than those named may lie well off their sites.", "forms": {"A": {"r2SCAN_energy_eV": 0.0, "is": "C between the sites. Nearest to the guest are 4 F at 1.30 to 1.34 Å."}, "B": {"r2SCAN_energy_eV": 0.2, "is": "C between the sites, with a displaced Y atom 3.1 Å from it. Nearest to the guest are 4 F at 1.31 to 1.33 Å."}, "C": {"r2SCAN_energy_eV": 0.31, "is": "C between the sites. Nearest to the guest are 4 F at 1.31 to 1.33 Å."}, "D": {"r2SCAN_energy_eV": 0.35, "is": "C between the sites, with a displaced Y atom 3.0 Å from it. Nearest to the guest are 4 F at 1.30 to 1.34 Å."}, "E": {"r2SCAN_energy_eV": 0.49, "is": "C between the sites. Nearest to the guest are 4 F at 1.31 to 1.33 Å."}, "F": {"r2SCAN_energy_eV": 0.63, "is": "C between the sites. Nearest to the guest are 4 F at 1.32 to 1.33 Å."}}, "hops": [{"hop": 1, "between": ["A", "E"], "largest_moves": "C by 1.1 Å and Y by 0.9 Å", "r2SCAN_energies_along_it_eV": [0.0, 0.15, 1.57, 0.68, 0.55, 0.49]}, {"hop": 2, "between": ["C", "A"], "largest_moves": "C by 1.0 Å", "r2SCAN_energies_along_it_eV": [0.31, 0.61, 1.97, 0.78, 0.21, 0.06, 0.0], "is_the_highest": true}, {"hop": 3, "between": ["C", "F"], "largest_moves": "C by 0.9 Å and F by 0.8 Å", "r2SCAN_energies_along_it_eV": [0.31, 0.64, 1.93, 0.87, 0.63]}, {"hop": 4, "between": ["F", "C"], "largest_moves": "C by 1.1 Å", "r2SCAN_energies_along_it_eV": [0.63, 0.81, 1.57, 0.49, 0.31]}], "a_sequence_of_hops_that_repeats": [1, 1, 2, 3, 4, 2], "at_the_highest_saddle": "Nearest to the guest are 3 F at 1.28 to 1.31 Å and 2 F at 1.79 to 1.80 Å."}, "r2SCAN_as_relaxed_by_sites_in_the_supercell_eV": {"64": 1.87, "256": 1.97, "64, for the larger cell's form and saddle": 1.87}, "structures": {"about": "The cells are the host's r²SCAN ones. The atoms are those within 4.5 Å of the guest, in Å from it, as r²SCAN relaxed them. The saddle needn't lie beside the lowest form.", "space_group": "Pnma (62)", "conventional_cell_ang": [[6.374, 0.0, 0.0], [0.0, 6.862, 0.0], [0.0, 0.0, 4.377]], "supercell_ang": [[12.748, 0.0, -8.754], [-12.748, 0.0, -8.754], [0.0, 13.723, 8.754]], "lowest_form": ["C 0.00 0.00 0.00", "F -1.10 -0.67 -0.10", "F 0.94 -0.72 0.58", "F -0.15 1.10 0.73", "F 0.39 0.39 -1.22", "F 0.77 -2.03 -1.49", "F 2.60 1.11 -0.39", "F -2.14 0.26 1.95", "F -1.07 2.49 -1.19", "F -0.34 -2.95 0.76", "F 0.77 0.11 3.01", "Y 1.11 2.87 -0.61", "Y -0.65 -1.65 2.64", "F -2.16 0.30 -2.40", "Y 2.86 -0.97 -1.31", "Y -0.41 -1.00 -3.23", "F 1.93 2.51 1.66", "F -3.37 1.19 -0.27", "Y -2.29 2.57 1.20", "F -0.18 1.25 -3.53", "F 1.35 -2.33 2.68", "F -0.33 3.75 0.84", "F -2.57 -2.24 1.87", "F -2.19 -2.13 -2.41", "F 1.82 -0.75 -3.36", "Y -3.74 -0.89 -1.22", "F 2.82 -2.92 -0.25", "F -1.11 2.49 3.09", "F 2.02 2.53 -2.60", "F 3.85 0.35 1.82", "Y 1.03 -4.33 -0.61"], "highest_saddle": ["C 0.00 0.00 0.00", "F 0.97 0.83 0.05", "F -0.22 -0.71 -1.07", "F -0.77 -0.07 1.06", "F 0.87 -1.43 0.62", "F -1.12 1.20 -0.74", "F 1.95 0.12 -2.12", "Y -1.41 -2.52 0.22", "F -0.86 2.51 1.31", "F -2.88 -0.78 0.04", "Y 0.42 1.81 -2.45", "F 2.11 0.15 2.24", "F 0.09 -0.78 3.28", "Y -2.92 1.41 0.95", "F 3.30 -0.72 0.00", "Y 0.27 1.49 3.03", "F -1.01 0.20 -3.24", "Y 2.22 -2.12 -1.54", "F 0.27 -3.29 -1.00", "F 0.24 3.42 -0.94", "F -2.13 -2.17 -1.95", "F -2.16 -2.09 2.26", "F -1.94 1.19 3.09", "F 2.06 2.58 2.14", "Y 3.64 1.36 0.98", "F 0.93 -2.04 -3.33", "F 2.39 2.64 -2.09", "Y 2.04 -2.05 3.14", "F -1.28 2.73 -3.24", "F -2.92 3.42 0.02"]}, "warnings_in_any_run_including_those_set_aside": {"cutoff_below_recommended": "The cutoff of 420 eV is below the recommended 500 eV.", "lost_moment": "An atom or the cell lost its initial magnetic moment.", "changed_spin": "The magnetic moment of an atom or the cell changed by 0.1 Bohr magnetons between two SCF runs.", "neb_end_point": "The last end point has a residual force of 1.02 eV/Å, so the barrier from this end point is underestimated."}, "run_times": ["a first look at one charge, with several r²SCAN relaxations side by side, in our DFT code (65 atoms): 305 s on 16 vCPUs (AMD EPYC).", "a stretch of the search, which is many r²SCAN relaxations and elastic bands, in our DFT code, 2 runs (65 to 257 atoms): 2,843 to 4,148 s each on 16 vCPUs (AMD EPYC).", "r²SCAN single point, in our DFT code, 2 runs (65 atoms): 17 s each on 16 vCPUs (AMD EPYC).", "r²SCAN single point, at the higher cutoff and on the finer mesh, in our DFT code, 4 runs (257 atoms): 77 to 84 s each on 16 vCPUs (AMD EPYC).", "relaxations in r²SCAN and then in HSE06, in our DFT code, 2 runs (65 atoms): 53 to 58 s each on 16 vCPUs (AMD EPYC).", "elastic bands in r²SCAN and then in HSE06, with their ends' relaxations, in our DFT code, 2 runs (65 atoms): 178 to 216 s each on 16 vCPUs (AMD EPYC).", "HSE06 single point, in our DFT code (65 atoms): 34 s on 16 vCPUs (AMD EPYC).", "r²SCAN single points that test a closed shell against spin-polarised states, in our DFT code, 3 runs (65 to 257 atoms): 36 to 234 s each on 16 vCPUs (AMD EPYC)."]}